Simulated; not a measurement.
{"formula": "Ba3In4O9", "space_group": "R32", "property": "point defect", "of": {"defect": "In vacancy", "site": ["In", "6c", 0, 0, 0.2822]}, "method": {"name": "r²SCAN supercell at one k-point, searched from several starting structures in PBEsol, corrected for its size, and set against HSE06's band edges", "program": "VASP 6.6.1, with our DFT code for the band edges and the permittivity, and pydefect 0.10.1 for the correction", "known_error": "This sort of defect wasn't checked systematically, but donors' levels deeper than 0.1 eV were 0.4 eV from measured ones on average, and anion vacancies' 0.6 eV; formation energies were 0.5 eV off for Schottky and Frenkel pairs, nearly all in halides, and a like calculation of neutral oxygen vacancies was 0.8 eV off."}, "notes": ["Charges from +3 to −3 were calculated, in a supercell of 64 atoms whose images lie 10.6 Å apart. There, at one mean-value k-point, away from Γ, VASP relaxed 55 defect structures with PBEsol, and then, with r²SCAN, the best at each charge that the defect held. A relaxation stops, often at its first step in the second functional, once it is predicted to gain under 4 meV more in the first or 8 meV in the second, and that gain is counted. One that runs out of steps may have up to 50 meV left. The size correction (after Kumagai and Oba) uses a static permittivity taken as 21 to 32 by axis. In our DFT code's perturbation theory with r²SCAN a polar vibration is imaginary, at 25i cm⁻¹, so the crystal has no static permittivity of its own, and that vibration is taken as real and very soft. Of two sites it is on the one that is lowest at a charge of −3, by 0.04 eV in PBEsol. Its other charges were started only there, and on another site its levels may differ.", "Only the nearest neighbours are listed, so longer bonds may be left out.", "The remaining notes are on the crystal's structure and ground state.", "The gap of an oxide of Zn, Cd, In or tetravalent Sn in r²SCAN is often half the real one."], "caution": "Some of these results are doubtful; see the notes after them.", "structure": {"cell": {"a": 5.91, "c": 24.476}, "sites": [["Ba", "3a", 0, 0, 0], ["Ba", "6c", 0, 0, 0.4196], ["In", "6c", 0, 0, 0.1593], ["In", "6c", 0, 0, 0.2822], ["O", "9d", 0.4595, 0, 0], ["O", "18f", 0.0129, 0.5396, 0.4434]], "relaxed_in": "r²SCAN", "starting_structure": "a calculated one, made by putting other elements into a structure from the Materials Project or the Crystallography Open Database and relaxing it with the learned potential PET-OMat"}, "values": {"stable_charges": null, "transition_levels": null, "formation_energy_with_fermi_level_at_valence_band_top_eV": null, "formation_energy_with_fermi_level_in_mid_gap_eV": null}, "ground_state": {"method": "r²SCAN", "program": "our DFT code", "energy_above_hull_meV_per_atom": 18, "magnetic_order": "none"}, "notes_on_the_results": {"notes": ["By its imaginary polar vibration the perfect crystal would distort at 0 K, and these numbers are for the undistorted form.", "The band edges are HSE06's, by our DFT code, 3.1 eV apart. Aligned by the mean electrostatic potential, HSE06's valence-band top lies 0.69 eV below r²SCAN's, and its conduction-band bottom 0.15 eV above r²SCAN's, whose gap is 2.24 eV with the supercell's settings. Unless it is said below, a deep level stays put while those edges move, so its depth changes by that edge's shift.", "The defect's levels aren't settled, since at a charge of −1 the whole cell rearranged. Started from the same rearrangement, the perfect supercell falls by 0.40 eV in PBEsol, so at the search's rough settings the crystal itself isn't stable.", "The study goes on without counting those runs of the defect, so none of the numbers below is settled. As the Fermi level rises through the gap, the defect's charge goes from +3 to +2, then +1, then −2, then −3. (+3/+2) lies 0.34 eV above the valence-band top and 2.74 eV below the conduction-band bottom. (+2/+1) lies 0.86 eV above the valence-band top and 2.22 eV below the conduction-band bottom. (+1/−2) lies 1.35 eV above the valence-band top and 1.73 eV below the conduction-band bottom. It takes more than one electron at once (negative U), and there the charge 0 lies 0.03 eV higher and −1 lies 0.34 eV higher. (−2/−3) lies 1.39 eV above the valence-band top and 1.69 eV below the conduction-band bottom.", "At a charge of −3, its 6 nearest O (at first 2.13 to 2.19 Å away) move about 0.1 Å outwards. At a charge of −2, with one unpaired electron and 58% of the atoms' spin on three O, its 6 nearest O (at first 2.13 to 2.19 Å away) move about 0.1 Å outwards. At a charge of +1, one O atom nearby moves 1.9 Å, and then has 2 O at 1.44 to 1.50 Å, while one other O atom moves 1.4 Å towards the site. At a charge of +2, with one unpaired electron and 75% of the atoms' spin on three O, one O atom nearby moves 1.9 Å, into the empty site, and then has 2 O at 1.37 Å, while one other O atom moves 1.5 Å towards the site. At a charge of +3, one O atom nearby moves 2.3 Å, into the empty site, and then has 1 O at 1.37 Å, while 2 other O atoms move 1.4 Å, and 4 atoms have between them formed 2 O–O bonds of 1.37 Å.", "Formation energy, not settled: 3.71 eV with the Fermi level in mid-gap (1.68 eV at the valence-band top and −0.91 eV at the conduction-band bottom), under the conditions of growth that favour the defect most, with a chemical potential, counted from the element at 0 K, of −3.11 eV for In, in equilibrium with O₂ gas at 1000 K and 1 bar, solid Ba₃In₂O₆ from the Materials Project and solid BaIn₂O₄ from OQMD. Under the conditions that favour it least, it costs 3.11 eV more. Where the energy is below zero, the defect would form until it had moved the Fermi level. These energies put the crystal 18 meV per atom above its competing phases of other formulas, which is within the functional's error, so it is taken as level with them, which narrows the chemical potentials' range or fixes them.", "At a charge of −2 the defect can capture an electron from the conduction-band bottom, which frees 1.69 eV. Its luminescence isn't settled, since its levels aren't, so these numbers are only for information. The atoms then move, by 1.7 amu^½ Å in mass-weighted distance, and give 0.45 eV to phonons, so the emission peaks at 1.24 eV. Of that relaxation, 0.30 eV is the correction for the cell's size, mostly for the ions' polarisation beyond it. The motion and its forces are only those within the cell. By the forces that set off that motion, the phonons' mean energy is 45 meV, and so the Huang–Rhys factor is 10. That makes the band 0.34 eV wide at half its height in the cold, and 0.40 eV at 300 K. The two states' parabolas cross 0.84 eV up, which is the classical barrier to capture without light. Any error in HSE06's gap passes into these energies.", "At a charge of +3, +2, +1, −1, −2 and −3 at least one starting structure didn't settle, or rearranged the whole cell, and is left out. At a charge of −1 or above, the vacancy's holes can bond the anions around it in many ways. So further starting structures brought those anions together, or moved one towards the empty site. The most promising new structures, if any, were also relaxed in r²SCAN, and count where it finds them clearly lower. A still lower one isn't ruled out.", "These further numbers aren't settled. Another state at a charge of −1 isn't counted, since the whole cell rearranged. If it is counted, then by r²SCAN's own states, at +3, +2, +1, 0, −1, −2 and −3, (+1/−1) lies 1.34 eV above the valence-band top, and (−1/−2) lies 1.39 eV above the valence-band top. A rearranged cell's energy may include the 0.40 eV that the perfect supercell gains too."]}, "run_times": {"this_property": ["Our DFT code, r²SCAN single point (16 atoms, 49 k-points): 11 s on 4 vCPUs (Intel Xeon 6975P-C).", "Our DFT code, HSE06 single point with band energies (16 atoms, 49 k-points, bands at 2 k-points): 1.8 min on 16 vCPUs (AMD EPYC).", "Our DFT code, r²SCAN single point with band energies (16 atoms, 108 k-points, bands at 4 k-points): 19 s on 4 vCPUs (AMD EPYC).", "Our DFT code, r²SCAN DFPT Γ-point phonons, permittivity and Born charges with their ground state (16 atoms, 108 k-points, further k-points of its own for the field's response): 36 s on 16 vCPUs (AMD EPYC).", "pydefect, finite-size charge corrections, 73 runs: 2 to 5 s each on 4 vCPUs, summing to 3.0 min.", "Its runs, timed or not, include those on the perfect crystal, and any on an element, but not those behind its hull of competing phases."]}}